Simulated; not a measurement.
{"formula": "BaLaCuCmO5", "space_group": "Cmmm", "property": "magnetic ground state among collinear orders", "method": {"name": "r²SCAN", "program": "dft", "known_error": "On compounds of Ce, Yb and the actinides in our tests, it told rightly whether a magnet has a net moment or is an antiferromagnet in 29 of 41, and gave moments to 30 of 43 that have no magnetic order."}, "notes": ["The moments are spins alone, and a site's is that within a sphere whose radius is about 0.4 of its atom's shortest bond.", "A label such as Cu1 counts that element's sites, in the structure's order.", "Nearly all the compounds of Cm from which the hull is built are copies of like elements' compounds, so a missing competing phase is likelier than usual.", "r²SCAN binds monovalent Cu in oxides too weakly against divalent Cu and the metal, by about 0.1 eV for each Cu atom in our test against measurement. So it makes Cu₂O unstable against CuO and Cu, though the real one is stable."], "caution": "Some of these results are doubtful; see the notes after them.", "values": {"magnetic_order": "antiferromagnetic", "kind_of_order_is_decided_in_this_method": false, "net_moment_μB_per_formula_unit": 0.0, "site_moments_μB": {"Cu1": [0.59, -0.59], "Cu2": [0.61, -0.61], "Cm": [6.33, -6.33], "O2": [0.09, -0.09], "O3": [0.09, -0.09]}, "list_of_orders": [{"order": "the ground state's order (spins opposed in all of the Cm–Cm pairs at 3.28 Å, half of the Cm–Cu2 pairs at 3.35 Å, all of the Cm–Cu1 pairs at 4.26 Å, half of the Cu1–Cu2 pairs at 4.75 Å and half of the Cm–Cm pairs at 5.02 Å)", "energy_meV_per_magnetic_atom": -1.6}, {"order": "spins opposed in none of the Cm–Cm pairs at 3.28 Å, all of the Cm–Cu2 pairs at 3.35 Å, all of the Cm–Cu1 pairs at 4.26 Å, none of the Cu1–Cu2 pairs at 4.75 Å and all of the Cm–Cm pairs at 5.02 Å", "energy_meV_per_magnetic_atom": -1.5}, {"order": "Cm opposed to Cu (spins opposed in none of the Cm–Cm pairs at 3.28 Å, all of the Cm–Cu2 pairs at 3.35 Å, all of the Cm–Cu1 pairs at 4.26 Å, none of the Cu1–Cu2 pairs at 4.75 Å and none of the Cm–Cm pairs at 5.02 Å)", "energy_meV_per_magnetic_atom": -1.2}, {"order": "parallel spins", "energy_meV_per_magnetic_atom": 0}]}, "structure": {"cell": {"a": 9.491, "b": 9.61, "c": 5.835}, "sites": [["Ba", "4e", 0.25, 0.25, 0], ["La", "4j", 0, 0.1742, 0.5], ["Cu", "2a", 0, 0, 0], ["Cu", "2b", 0.5, 0, 0], ["Cm", "4h", 0.3272, 0, 0.5], ["O", "4f", 0.25, 0.25, 0.5], ["O", "8n", 0, 0.3635, 0.2414], ["O", "8o", 0.1432, 0, 0.2388]], "relaxed_in": "r²SCAN", "starting_structure": "a guess, made by putting other elements into another crystal's structure, with its cell estimated from like compounds, by learned potentials and a fit to DFT's volumes"}, "ground_state": {"method": "r²SCAN", "program": "dft", "energy_above_hull_meV_per_atom": 5}, "notes_on_the_results": {"notes": ["By their coarse meshes of k-points, the list's energies can be several meV off.", "The magnetic order is undecided, since the lowest states are too close to rank with confidence. One of them has a net moment of 6.0 μB per formula unit, and the values are for another. Spins are opposed in all of the Cm–Cm pairs at 3.28 Å and in half of the Cm–Cu2 pairs at 3.35 Å. The pairs that O bridges at over 140° are Cm–O–Cu at 4.26 Å (175°), all opposed; and Cm–O–Cm at 5.02 Å (180°), half opposed.", "This is the lowest state found from 21 collinear starts. The list's distances and energies, per Cu or Cm atom, are from rougher runs with fewer k-points, on the structure relaxed from parallel spins. With the two compared states relaxed and with the full k-points, this state lies 1.6 meV per Cu or Cm atom below the state that parallel spins led to. The list leaves out further states, from −0.9 up.", "Its bands and formation energy have no values with spin–orbit coupling, since the run with it ended with other moments than the run without, which may or may not be the coupling's doing.", "The sizes of their spin moments in μB with the coupling, and in brackets without it, are: Cu 0.60 (0.60), Cm 6.15 (6.33).", "Without a U, the gap in r²SCAN of a compound with moments on an open d shell can be several times too narrow."]}}